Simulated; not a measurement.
{"material": "BiTeBr on In₂Se₃-down", "family": "stacked monolayers of unlike semiconductors", "design": {"first": "In2Se3-down", "second": "BiTeBr"}, "what": "The band offsets of one monolayer on another. The barrier for an electron is the second sheet's conduction edge less the first's, and for a hole the first's valence edge less the second's. Where a sheet's two faces are of different elements, the one named last faces the other sheet. A polar sheet's free structure may be given either way up. No sheet's stability was tested. Structures are Cartesian, in Å.", "method": "The programs are VASP 6.6.1 (our patched build r9) and our DFT code, both without spin polarisation. Each free sheet is relaxed in r²SCAN+rVV10 in VASP, within its structure type, after a rough relaxation in PBEsol. Its band edges against the vacuum are from HSE06 in VASP, plus a shift by spin–orbit coupling. Its r²SCAN edges, which are given for comparison, are also VASP's, without the coupling. For In₂Se₃-down, the spin–orbit shift is from r²SCAN in VASP. The rise in the vacuum level across In₂Se₃-down is from HSE06 in VASP, without the coupling. For BiTeBr, the spin–orbit shift is the difference between HSE06's bands with and without the coupling, in our DFT code. That sheet's bands are then interpolated onto a finer k-mesh, with the help of r²SCAN's bands with the coupling, also from our DFT code. The rise in the vacuum level across BiTeBr is from HSE06 in VASP, plus what the coupling adds to it in our DFT code's HSE06. A slightly strained common cell gives the spacing, the binding and the dipole that joining makes, which is added to the offsets. The stack is relaxed in r²SCAN+rVV10 in VASP, with no dipole correction, and then in our DFT code, with a dipole correction, to forces of 0.03 eV/Å. Its binding and dipole are from single points in r²SCAN+rVV10 in our DFT code, with a dipole correction and without spin–orbit coupling. The common cell stands for a twisted or incommensurate stack, on which the spacing and binding depend. The sheets' mixing of states and screening of each other are left out, as are excitons, and an alloy is one ordered cell. The check against measurements used only VASP, with spin–orbit shifts from r²SCAN, so the steps in our DFT code are untested against measurement.", "check_against_measurements": {"summary": "No barrier for electrons was scored against a measurement in this family. Five between dichalcogenides of Mo, W or Pt were missed by 0.07 eV on average (Baranowski 2017, Li 2021, Catanzaro 2023, Zhao 2024, Zhang 2025). The one that was found for another sheet, from MoS₂ into BN, is converted from two measurements for holes that disagree (Xing 2020, Huberich 2026), and the calculation is 1.3 eV under their mean. The barrier for holes failed its check, mostly through doubtful measurements that it missed by up to 2.8 eV, as from WSe₂ into SnS₂ (Zribi 2019). It was 0.4 to 0.5 eV too small into BN from three dichalcogenides (Ulstrup 2019, Sushko 2020, Magorrian 2022), and 0.4 too large from MoSe₂ into PbI₂ (Xiao 2020). From WS₂ into GaS it is 0.97 eV, against 0.58 for stoichiometric GaS and 0.92 for a sulphur-poor film (Lu 2021). The least change below is a guess from those misses. No binding energy was checked.", "properties": {"barrier for electrons": {"bar": "unchecked", "least_change_taken_as_resolved": "0.6 eV"}}, "failed": {"barrier for holes": "an error in a change of 1.12 eV, against a bar of 0.35 and 1.07 for predicting no change, mostly through three doubtful measurements among nine"}}, "caution": "Some of these results are doubtful; see the notes after them.", "first": {"name": "In2Se3-down", "formula": "In2Se3", "structure_type": "the polar α form, whose octahedral In is nearer the other sheet for up, and whose tetrahedral In for down", "edges_against_the_facing_vacuum_eV": {"r2SCAN": {"valence": -5.31, "conduction": -4.104}, "HSE06": {"valence": -5.556, "conduction": -3.999}, "HSE06_with_spin_orbit_shift": {"valence": -5.501, "conduction": -3.997}}, "edges_in_this_cell's_zone": ["Γ", "Γ"], "gap_eV": 1.504, "least_direct_gap_eV": 1.504, "vacuum_rise_from_far_to_facing_side_eV": -1.433, "before_relaxing": {"symbols": ["Se", "In", "Se", "In", "Se"], "cell": [[4.0348, 0.0, 0.0], [-2.0174, 3.494239, 0.0], [0.0, 0.0, 20.217328]], "positions": [[0.0, 0.0, 7.0], [0.0, 2.329493, 8.199109], [0.0, 2.329493, 10.819109], [2.0174, 1.164746, 12.018218], [0.0, 0.0, 13.217328]]}, "relaxed": {"symbols": ["Se", "In", "Se", "In", "Se"], "cell": [[4.032916, 0.0, 0.0], [-2.016458, 3.492607, 0.0], [0.0, 0.0, 20.744168]], "positions": [[0.0, 0.0, 7.0], [-0.0, 2.328405, 8.237844], [-0.0, 2.328405, 10.748834], [2.016458, 1.164202, 12.42927], [0.0, 0.0, 13.744168]]}}, "second": {"name": "BiTeBr", "formula": "BiTeBr", "structure_type": "octahedra, like CdI₂", "edges_against_the_facing_vacuum_eV": {"r2SCAN": {"valence": -6.791, "conduction": -4.794}, "HSE06": {"valence": -7.059, "conduction": -4.787}, "HSE06_with_spin_orbit_shift": {"valence": -6.918, "conduction": -5.692}}, "edges_in_this_cell's_zone": ["0.24 Å⁻¹ from Γ", "Γ"], "gap_eV": 1.226, "least_direct_gap_eV": 1.325, "vacuum_rise_from_far_to_facing_side_eV": 1.069, "before_relaxing": {"symbols": ["Br", "Bi", "Te"], "cell": [[4.0326, 0.0, 0.0], [-2.0163, 3.492334, 0.0], [0.0, 0.0, 17.483081]], "positions": [[0.0, 2.328223, 7.0], [0.0, 0.0, 8.591157], [2.0163, 1.164111, 10.483081]]}, "relaxed": {"symbols": ["Br", "Bi", "Te"], "cell": [[4.280194, 0.0, 0.0], [-2.140097, 3.706757, 0.0], [0.0, 0.0, 17.579722]], "positions": [[-0.0, 2.471171, 7.0], [-0.0, 0.0, 8.828595], [2.140097, 1.235586, 10.579722]]}}, "alignment": "type III, with the conduction edge of BiTeBr 0.18 eV below the valence edge of In₂Se₃-down", "barriers_from_first_into_second_eV": {"electron": -1.686, "hole": 1.408}, "stack": {"principal_strains": [[0.0099, 0.0099], [-0.0096, -0.0096]], "spacing_A": 3.411, "rigid_binding_meV_per_A2": 10.45, "rise_of_second_sheet_by_the_dipole_eV": 0.009, "before_relaxing": {"symbols": ["Se", "In", "Se", "In", "Se", "Se", "In", "Se", "In", "Se", "Se", "In", "Se", "In", "Se", "Se", "In", "Se", "In", "Se", "Se", "In", "Se", "In", "Se", "Se", "In", "Se", "In", "Se", "Se", "In", "Se", "In", "Se", "Se", "In", "Se", "In", "Se", "Se", "In", "Se", "In", "Se", "Se", "In", "Se", "In", "Se", "Se", "In", "Se", "In", "Se", "Se", "In", "Se", "In", "Se", "Se", "In", "Se", "In", "Se", "Br", "Bi", "Te", "Br", "Bi", "Te", "Br", "Bi", "Te", "Br", "Bi", "Te", "Br", "Bi", "Te", "Br", "Bi", "Te", "Br", "Bi", "Te", "Br", "Bi", "Te", "Br", "Bi", "Te", "Br", "Bi", "Te", "Br", "Bi", "Te", "Br", "Bi", "Te"], "cell": [[14.684653, 0.0, 0.0], [-7.342325, 12.717282, 0.0], [0.0, 0.0, 27.63589]], "positions": [[-3.388765, 11.73903, 13.744168], [-1.694382, 10.108609, 12.506324], [-1.694382, 10.108609, 9.995334], [-3.95356, 9.456441, 8.314898], [-3.388765, 11.73903, 7.0], [0.564795, 10.760777, 13.744168], [2.259178, 9.130356, 12.506324], [2.259178, 9.130356, 9.995334], [0.0, 8.478189, 8.314898], [0.564795, 10.760777, 7.0], [4.518355, 9.782525, 13.744168], [6.212738, 8.152104, 12.506324], [6.212738, 8.152104, 9.995334], [3.953561, 7.499936, 8.314898], [4.518355, 9.782525, 7.0], [8.471916, 8.804272, 13.744168], [10.166299, 7.173851, 12.506324], [10.166299, 7.173851, 9.995334], [7.907121, 6.521684, 8.314898], [8.471916, 8.804272, 7.0], [-2.259177, 7.82602, 13.744168], [-0.564794, 6.195599, 12.506324], [-0.564794, 6.195599, 9.995334], [-2.823972, 5.543431, 8.314898], [-2.259177, 7.82602, 7.0], [1.694383, 6.847767, 13.744168], [3.388767, 5.217346, 12.506324], [3.388767, 5.217346, 9.995334], [1.129589, 4.565179, 8.314898], [1.694383, 6.847767, 7.0], [5.647944, 5.869515, 13.744168], [7.342327, 4.239094, 12.506324], [7.342327, 4.239094, 9.995334], [5.083149, 3.586926, 8.314898], [5.647944, 5.869515, 7.0], [9.601504, 4.891262, 13.744168], [11.295887, 3.260841, 12.506324], [11.295887, 3.260841, 9.995334], [9.036709, 2.608674, 8.314898], [9.601504, 4.891262, 7.0], [-1.129588, 3.91301, 13.744168], [0.564795, 2.282589, 12.506324], [0.564795, 2.282589, 9.995334], [12.990269, 1.630421, 8.314898], [-1.129588, 3.91301, 7.0], [2.823972, 2.934757, 13.744168], [4.518355, 1.304336, 12.506324], [4.518355, 1.304336, 9.995334], [2.259177, 0.652169, 8.314898], [2.823972, 2.934757, 7.0], [6.777532, 1.956505, 13.744168], [8.471915, 0.326084, 12.506324], [8.471915, 0.326084, 9.995334], [-1.129588, 12.391198, 8.314898], [6.777532, 1.956505, 7.0], [10.731092, 0.978252, 13.744168], [5.08315, 12.065114, 12.506324], [5.08315, 12.065114, 9.995334], [2.823972, 11.412946, 8.314898], [10.731092, 0.978252, 7.0], [0.0, 0.0, 13.744168], [-5.647942, 11.086861, 12.506324], [-5.647942, 11.086861, 9.995334], [6.777532, 10.434694, 8.314898], [0.0, 0.0, 7.0], [5.204885, 8.648189, 17.056168], [3.981164, 10.767735, 18.884763], [2.757443, 8.648188, 20.63589], [8.876048, 6.528641, 17.056168], [7.652327, 8.648188, 18.884763], [6.428606, 6.528641, 20.63589], [-2.137442, 8.648189, 17.056168], [-3.361162, 10.767735, 18.884763], [-4.584883, 8.648188, 20.63589], [1.533721, 6.528641, 17.056168], [0.310001, 8.648188, 18.884763], [-0.91372, 6.528641, 20.63589], [5.204884, 4.409094, 17.056168], [3.981164, 6.528641, 18.884763], [2.757443, 4.409094, 20.63589], [8.876047, 2.289547, 17.056168], [7.652327, 4.409094, 18.884763], [6.428606, 2.289547, 20.63589], [12.54721, 0.17, 17.056168], [11.32349, 2.289547, 18.884763], [10.099769, 0.17, 20.63589], [-2.137442, 4.409094, 17.056168], [-3.361163, 6.528641, 18.884763], [10.099769, 4.409094, 20.63589], [1.533721, 2.289547, 17.056168], [0.31, 4.409094, 18.884763], [-0.913721, 2.289547, 20.63589], [5.204884, 0.17, 17.056168], [3.981163, 2.289547, 18.884763], [2.757442, 0.17, 20.63589], [1.533722, 10.767736, 17.056168], [7.652326, 0.17, 18.884763], [-0.91372, 10.767735, 20.63589], [-5.808605, 10.767736, 17.056168], [0.31, 0.17, 18.884763], [6.428606, 10.767735, 20.63589]]}, "relaxed": {"symbols": ["Se", "In", "Se", "In", "Se", "Se", "In", "Se", "In", "Se", "Se", "In", "Se", "In", "Se", "Se", "In", "Se", "In", "Se", "Se", "In", "Se", "In", "Se", "Se", "In", "Se", "In", "Se", "Se", "In", "Se", "In", "Se", "Se", "In", "Se", "In", "Se", "Se", "In", "Se", "In", "Se", "Se", "In", "Se", "In", "Se", "Se", "In", "Se", "In", "Se", "Se", "In", "Se", "In", "Se", "Se", "In", "Se", "In", "Se", "Br", "Bi", "Te", "Br", "Bi", "Te", "Br", "Bi", "Te", "Br", "Bi", "Te", "Br", "Bi", "Te", "Br", "Bi", "Te", "Br", "Bi", "Te", "Br", "Bi", "Te", "Br", "Bi", "Te", "Br", "Bi", "Te", "Br", "Bi", "Te", "Br", "Bi", "Te"], "cell": [[14.684653, 0.0, 0.0], [-7.342325, 12.717282, 0.0], [0.0, 0.0, 27.804063]], "positions": [[-3.395277, 11.717125, 13.739013], [-1.721787, 10.094129, 12.48849], [-1.700387, 10.100321, 9.980766], [-3.954815, 9.459703, 8.336518], [-3.397879, 11.747153, 7.050132], [0.535112, 10.756112, 13.690709], [2.253786, 9.158827, 12.470926], [2.253811, 9.135176, 9.964047], [-0.002057, 8.478497, 8.284904], [0.557915, 10.778442, 7.030112], [4.495044, 9.807981, 13.717021], [6.204152, 8.17405, 12.520757], [6.208307, 8.159667, 10.011023], [3.959272, 7.504205, 8.313989], [4.529459, 9.792982, 7.040213], [8.463449, 8.793304, 13.750017], [10.140295, 7.154243, 12.515651], [10.164735, 7.168024, 10.006064], [7.914613, 6.52444, 8.358104], [8.470541, 8.804761, 7.054806], [-2.259942, 7.793484, 13.680925], [-0.558832, 6.17969, 12.461857], [-0.559502, 6.1933, 9.955405], [-2.821656, 5.53735, 8.323202], [-2.27447, 7.82293, 7.0242], [1.699576, 6.862953, 13.653427], [3.413586, 5.220016, 12.490743], [3.392506, 5.223365, 9.98262], [1.130126, 4.563507, 8.305898], [1.703977, 6.846122, 7.01141], [5.650107, 5.892766, 13.733031], [7.342901, 4.237255, 12.54378], [7.342396, 4.240611, 10.032374], [5.08359, 3.59214, 8.352683], [5.66521, 5.868823, 7.050189], [9.610828, 4.875535, 13.751119], [11.304606, 3.255244, 12.525018], [11.302488, 3.259365, 10.014918], [9.03613, 2.605076, 8.367357], [9.595108, 4.881325, 7.058295], [-1.097303, 3.90762, 13.701593], [0.598241, 2.268083, 12.513787], [0.574546, 2.282297, 10.004593], [12.989789, 1.622095, 8.351033], [-1.134127, 3.894821, 7.034501], [2.851123, 2.948449, 13.72569], [4.528881, 1.28845, 12.532733], [4.518951, 1.300537, 10.02206], [2.254918, 0.653878, 8.354888], [2.833875, 2.927314, 7.045116], [6.772259, 1.956816, 13.762889], [8.465169, 0.341604, 12.525916], [8.468077, 0.325945, 10.015696], [-1.137863, 12.395371, 8.344108], [6.777811, 1.963463, 7.063254], [10.724444, 0.983509, 13.750925], [5.089049, 12.092549, 12.528914], [5.082989, 12.070314, 10.018658], [2.821971, 11.411178, 8.332018], [10.727129, 0.980615, 7.057038], [0.00909, 0.005614, 13.756338], [-5.659337, 11.076389, 12.534862], [-5.649759, 11.083474, 10.024203], [6.781234, 10.435344, 8.356191], [0.00067, -0.003958, 7.056881], [5.219861, 8.604611, 17.143042], [3.997942, 10.752004, 18.992193], [2.785355, 8.640115, 20.781956], [8.891693, 6.561821, 17.106795], [7.663985, 8.654683, 18.97292], [6.456947, 6.513331, 20.726824], [-2.104741, 8.692606, 17.17946], [-3.361067, 10.786737, 18.989629], [-4.583765, 8.668645, 20.75681], [1.5096, 6.516792, 17.206655], [0.316516, 8.651766, 19.042872], [-0.93373, 6.52819, 20.786416], [5.16926, 4.390987, 17.111764], [3.9824, 6.51726, 19.000905], [2.755405, 4.390134, 20.76058], [8.885745, 2.285154, 17.080073], [7.652756, 4.411246, 18.922041], [6.430878, 2.299344, 20.69669], [12.549193, 0.139577, 17.114656], [11.321028, 2.282031, 18.94851], [10.099576, 0.169948, 20.724867], [-2.159721, 4.443298, 17.149116], [-3.361712, 6.546271, 18.989271], [10.083496, 4.400152, 20.708112], [1.475733, 2.293471, 17.137486], [0.291294, 4.404144, 19.020163], [-0.94605, 2.266381, 20.755795], [5.210819, 0.181618, 17.112244], [3.9637, 2.287899, 18.959931], [2.74597, 0.185967, 20.753569], [1.57502, 10.730801, 17.163454], [7.658083, 0.169603, 18.948478], [-0.912128, 10.807583, 20.760102], [-5.795453, 10.786005, 17.117431], [0.301956, 0.164347, 18.981431], [6.444689, 10.757788, 20.76267]]}}, "notes_on_the_results": {"known_limit": "In In₂Se₃'s name, up and down say only which of its faces meets the other sheet: the one nearer its octahedral In for up, and the one nearer its tetrahedral In for down. So one word means opposite directions of polarisation in the first sheet and in the second, and a stack of one of each has both sheets polarised the same way.", "warnings": ["Whatever its alignment is said to be, the junction has next to no gap, by HSE06's or r²SCAN's edges or at the k-points of the strained stack. Electrons can then cross between the sheets, which the stack's coarse k-mesh counts badly, so the dipole, the barriers and the type of alignment are unreliable."]}, "run_times": ["HSE06 bands of a free sheet in our DFT code, on 12×12 k-points (3 atoms): 24 s on 16 vCPUs (Intel Xeon).", "HSE06 bands of a free sheet with spin–orbit coupling in our DFT code, on 12×12 k-points (3 atoms): 322 s on 16 vCPUs (AMD EPYC).", "r²SCAN bands of a free sheet with spin–orbit coupling in our DFT code, on 24×24 k-points (3 atoms): 55 s on 16 vCPUs (Intel Xeon).", "relaxation in r²SCAN+rVV10, in our DFT code (101 atoms): 145 s on 16 vCPUs (AMD EPYC).", "single point in r²SCAN+rVV10, in our DFT code, 3 runs (36 to 101 atoms): 43 to 56 s each on 16 vCPUs (AMD EPYC, Intel Xeon)."]}